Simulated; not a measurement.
{"formula": "KCu2H3Se2O10", "space_group": "C2/m", "property": "relaxed structure and formation energy", "method": {"name": "r²SCAN", "program": "dft", "known_error": "On oxides and halides in our tests, it missed measured formation enthalpies by 0.07 eV per atom and volumes by 1% on average. Its competing phases and elements may have used any of our builds. Put on one zero, their energies agreed within 0.13 meV per atom in nine of ten, but about one magnetic run in fifty ended in another state."}, "notes": ["The hull is built from a list of measured and predicted phases of these elements, in the same method. Most of those were relaxed by a learned potential and then loosely by DFT, which in a few left the potential's cell as it was.", "In our tests the cohesive energies of 22 transition metals missed by 0.4 eV per atom on average, and a compound carries its elements' errors in proportion.", "A label such as H1 counts that element's sites, in the structure's order.", "Our list of phases has no other structure of this formula, so none was compared.", "r²SCAN can choose the wrong magnetic order, or give one to a crystal that really has none."], "caution": "Some of these results are doubtful; see the notes after them.", "values": {"formation_energy_eV_per_atom": -0.985, "energy_above_hull_meV_per_atom": 0, "cohesive_energy_eV_per_atom": 3.71, "band_gap_eV": 1.08, "gap_is_direct": false, "least_direct_gap_eV": 1.1, "density_g_per_cm3": 3.95, "volume_Å3_per_atom": 11.38, "magnetic_order": "ferromagnetic", "kind_of_order_is_decided_in_this_method": false, "net_moment_μB_per_formula_unit": 2.0, "dimensions_of_bonding": 3, "is_polar": false, "nearest_neighbours_Å": {"H–O": 0.98, "Se–O": 1.62, "Cu–O": 1.94, "K–O": 2.72}, "neighbours": {"K": "8 O (4 at 2.72 and 4 at 2.83 Å)", "Cu": "6 O (2 at 1.94, 2 at 2.03 and 2 at 2.34 Å) [CuO₆ octahedron, uneven bonds, angles 82 to 98°]", "H1": "2 O at 1.22 Å (180° apart)", "H2": "1 O at 0.98 Å, facing 1 O at 1.93 Å (O–H···O 176°)", "Se": "4 O (1 at 1.62, 1 at 1.65 and 2 at 1.67 Å) [SeO₄ tetrahedron]", "O1": "2 H at 0.98 and 1.22 Å (107° apart) and 2 Cu at 2.03 Å (Cu–O–Cu 104°)", "O2": "1 Se at 1.62 Å and 1 K at 2.83 Å", "O3": "1 Se at 1.65 Å, 2 Cu at 2.34 Å and 1 K at 2.83 Å", "O4": "1 Se at 1.67 Å, 1 Cu at 1.94 Å (Se–O–Cu 126°) and 1 K at 2.72 Å"}, "shortest_distances_of_other_pairs_Å": {"Cu–Cu": 3.21, "K–Cu": 3.87}, "lowest_mixture_of_other_formulas": [{"formula": "K2Cu2(SeO4)3", "space_group": "P2_12_12_1", "share_of_atoms": 0.377, "formation_energy_eV_per_atom": -1.026, "structure_is_by_analogy": true}, {"formula": "CuSeO4·H2O", "space_group": "P-1", "share_of_atoms": 0.321, "formation_energy_eV_per_atom": -0.831, "structure_is_from": "the Materials Project"}, {"formula": "K2Cu(SeO4)2·6H2O", "space_group": "P2_1/c", "share_of_atoms": 0.246, "formation_energy_eV_per_atom": -1.106, "structure_is_from": "the Materials Project"}, {"formula": "CuO", "space_group": "C2/c", "share_of_atoms": 0.056, "formation_energy_eV_per_atom": -0.771, "structure_is_from": "the Materials Project"}], "energy_above_that_mixture_meV_per_atom": -16}, "structure": {"cell": {"a": 9.129, "b": 6.422, "c": 7.897, "beta": 117.76}, "sites": [["K", "2a", 0, 0, 0], ["Cu", "4f", 0.25, 0.25, 0.5], ["H", "2c", 0, 0, 0.5], ["H", "4i", 0.197, 0, 0.7066], ["Se", "4i", 0.4229, 0, 0.2119], ["O", "4i", 0.1508, 0, 0.5673], ["O", "4i", 0.3024, 0, 0.9829], ["O", "4i", 0.3134, 0, 0.329], ["O", "8j", 0.0412, 0.2876, 0.2709]], "relaxed_in": "r²SCAN", "before_relaxation": {"source": "a calculated one from the Materials Cloud three-dimensional crystals database, as copied in the data set Massive Atomic Diversity", "space_group": "C2/m", "cell": {"a": 9.141, "b": 6.451, "c": 7.795, "beta": 118.31}, "sites": [["K", "2a", 0, 0, 0], ["Cu", "4f", 0.25, 0.25, 0.5], ["H", "2c", 0, 0, 0.5], ["H", "4i", 0.2028, 0, 0.7133], ["Se", "4i", 0.4208, 0, 0.2096], ["O", "4i", 0.1521, 0, 0.5683], ["O", "4i", 0.2944, 0, 0.9749], ["O", "4i", 0.313, 0, 0.3319], ["O", "8j", 0.04, 0.2864, 0.2668]]}}, "notes_on_the_results": {"notes": ["A learned potential took the relaxation's first steps, and DFT finished it. Its relaxation looked for no distortion of lower symmetry, except any that an order of spins or orbitals brings. A separate calculation of its harmonic phonons, in the same method, gave an imaginary mode. That may mean that the crystal would distort at 0 K, but in a metal or a magnet it can also be only an error of that calculation. These values are for the structure as given.", "Another state ties with parallel spins, which are shown by convention.", "The lowest orders that were compared lie within 1 meV per magnetic atom of each other, so in this method the crystal would order only below about 10 K, if at all, unless other pairs of spins couple more strongly.", "Through its 6 O, Cu shares edges with 2 Cu, and corners with 4 Se. Through its 4 O, Se shares corners with 4 Cu. That count leaves out K.", "The formation energy is relative to bcc K, fcc Cu, H₂ molecules, trigonal Se and O₂ molecules.", "The relaxed crystal is itself among the listed phases, one from our own calculations.", "The magnetic order is undecided, since the lowest states are too close to rank with confidence.", "The band gap is indirect, from the zone-boundary point k = (0, 0, 0.5) to a point near k = (0.44, 0, −0.64). Both edges of the gap belong to the minority spin. The least direct gap within one spin lies at the zone-boundary point k = (0, 0, 0.5). Here k is in the reciprocal axes of the conventional cell.", "Without a U, the gap in r²SCAN of a compound with moments on an open d shell can be several times too narrow."]}, "run_times": {"relaxation_and_ground_state": ["r²SCAN single point, 12 runs: from 6 s (18 atoms, 32 k-points, light settings) to 35 s (18 atoms, 4×4×4 k-mesh, spin-polarised, light settings) on 4 vCPUs, summing to 3.4 min.", "r²SCAN single point, 8 runs (spin-polarised): from 8 s (36 atoms, 18 k-points, light settings) to 24 s (72 atoms, 16 k-points, light settings) on 16 vCPUs (AMD EPYC), summing to 2.0 min.", "r²SCAN relaxation (18 atoms, 48 k-points, spin-polarised, 7 steps): 13 s on 16 vCPUs (AMD EPYC).", "r²SCAN single point with band energies, 3 runs (18 atoms, 192 k-points, spin-polarised): from 22 s (bands at 109 k-points) to 32 s (bands at 41 k-points) on 16 vCPUs, summing to 76 s.", "Together these used 69 vCPU-minutes."]}}